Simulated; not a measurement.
{"formula": "MgTiIr2", "space_group": "Fm-3m", "property": "refractive index and optical absorption", "method": {"name": "r²SCAN with spin–orbit coupling, by independent particles, without excitons, local fields or phonons", "program": "dft"}, "notes": ["Optical spectrum by independent particles, in the DFT code with r²SCAN and spin–orbit coupling, on the structure that r²SCAN relaxed, without excitons, local fields or phonons. Each transition is smeared by 0.1 eV, which limits how well an onset is placed.", "The remaining notes are on the crystal's structure and ground state.", "In an intermetallic compound, boride, carbide or silicide of a transition metal, the gap in r²SCAN can be too wide as well as too narrow.", "With spin–orbit coupling a gap in r²SCAN is usually too narrow, so it needn't be nearer the real one than the gap without."], "caution": "Some of these results are doubtful; see the notes after them.", "values": {"refractive_index_at_589_nm": null, "onset_of_direct_absorption_at_1_per_μm_eV": null}, "structure": {"cell": {"a": 6.153}, "sites": [["Mg", "4a", 0, 0, 0], ["Ti", "4b", 0.5, 0.5, 0.5], ["Ir", "8c", 0.25, 0.25, 0.25]], "relaxed_in": "r²SCAN", "starting_structure": "a calculated one from the Open Quantum Materials Database"}, "ground_state": {"method": "r²SCAN", "program": "dft", "energy_above_hull_meV_per_atom": 0, "magnetic_order": "none"}, "notes_on_the_results": {"notes": ["Since the spectrum couldn't be moved to HSE06's gap, none of the figures in these notes is given as a value.", "The coupling has inverted r²SCAN's bands, as their symmetry shows, so the gap has closed and opened again. A shift would move such a gap the wrong way. So the spectrum isn't moved to HSE06's gap. r²SCAN's least direct gap is 0.08 eV with the coupling and 0.18 without, and its band gap 0.02 and 0.15.", "Averaged over polarisations, absorption reaches 1 per μm (10⁴ cm⁻¹) at 0.08 eV, which is 0.06 eV above the band gap of 0.02 eV, and 10 per μm at 0.46 eV. At 589 nm (2.10 eV) it is 66 per μm.", "Up to 7 eV, the mean ε₂ has peaks of 48 at 1.2 eV and 24 at 2.9 eV.", "With the ions held, the mean permittivity is 115.72 in the static limit, for a long-wave index of 10.76. At 589 nm the refractive index is 3.35. That photon's energy lies above the direct gap, so the index there is the real part of a complex one, and can change fast with the wavelength. The index rises by 0.2260 from 656 to 486 nm, for an Abbe number of 10.4, which doesn't count, since the crystal absorbs at or near those wavelengths.", "Sunlight (AM1.5G) offers 69.0 mA/cm² above the band gap of 0.02 eV, of which a film 500 nm thick on a mirror, with no reflection at its front, absorbs 69.0 by direct transitions. With only the radiative loss of a perfect absorber with that gap, the film's efficiency would be 0.1%.", "Without the coupling, by the same functional and shift, absorption would reach 1 per μm at 0.18 eV, which is 0.03 eV above its band gap of 0.15 eV; at 589 nm the absorption would be 68 per μm and the index 3.24; the film's efficiency would be 0.6%.", "With the coupling the unshifted direct gap is under 0.15 eV. In this sum one k-point at so narrow a gap stands for its whole cell of the mesh, or is missed, so the absorption near the edge and the permittivity can be out several times over."], "on_the_method": {"known_error": "Our tests don't cover a spectrum that fails its checks."}}, "run_times": {"this_property": ["r²SCAN single point (4 atoms, 6×6×6 k-mesh): 3 s on 4 vCPUs (AMD EPYC).", "HSE06 single point (4 atoms, 6×6×6 k-mesh): 7 s on 16 vCPUs (AMD EPYC).", "HSE06 single point with band energies (4 atoms, 6×6×6 k-mesh, bands at 3 k-points): 9 s on 16 vCPUs (AMD EPYC).", "r²SCAN+SOC single point with band energies (4 atoms, 6×6×6 k-mesh, with a search for the band edges over many further k-points): 7 s on 4 vCPUs (AMD EPYC).", "r²SCAN+SOC ground state and band symmetries (4 atoms, 6×6×6 k-mesh): 7 s on 16 vCPUs (AMD EPYC).", "r²SCAN+SOC single point with independent-particle optics (4 atoms, 8×8×8 k-mesh, 40×40×40 k-mesh for the optics, 58 empty bands): 3.8 min on 16 vCPUs (AMD EPYC).", "r²SCAN single point with independent-particle optics (4 atoms, 8×8×8 k-mesh, 40×40×40 k-mesh for the optics, 29 empty bands): 33 s on 16 vCPUs (AMD EPYC).", "r²SCAN single point with independent-particle optics (4 atoms, 8×8×8 k-mesh, 29 empty bands): 47 s on 4 vCPUs (AMD EPYC).", "Together these used 79 vCPU-minutes."]}}